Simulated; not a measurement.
{"series": "A metal's adatom takes a ligand from the terrace and desorbs (the metal and its face: W on W(110); the element that it takes: F; its other ligands, which are O atoms: 1; the atoms of that element on the cell's terrace: 9)", "what_changes": "the atoms of that element that it already has", "about": "These values are gathered from the members' own records, and the series may have further members that aren't given here. A pair of members is compared in the methods that have both. The methods disagree on it if two put it in opposite orders, each by more than any stated margin, and it's otherwise too close to tell if one is within that margin. Signs are counted likewise. A percentage is null where the mean size is within the margin. Agreement between methods doesn't show that they're right.", "quantities": [{"quantity": "the barrier to the ligand's uptake, from the lowest earlier minimum, in eV"}, {"quantity": "the reaction energy of the ligand's uptake, to the lowest adsorbed product found, in eV", "methods_and_checks": ["Plane-wave PAW DFT on slabs in the DFT code, with no zero-point terms. A learned potential proposed the structures, r²SCAN+rVV10 converged them, and any other method is a single point on those. This sort of step hasn't been checked against measurements. In a related check of 14 measured bonds of H, O, Cl and I atoms to metals, r²SCAN+rVV10 overbound by a mean 12% (28% in the four with a halogen), where RPBE erred by 5%. RPBE has no dispersion term, so can put a state that dispersion binds, as it does a large adsorbed molecule, far too high. The methods' agreement is therefore also counted without it."], "agreement": {"margin": 0.03, "all methods but RPBE": {"on_each_pair's_order": {"agree": 3, "disagree": 0}}, "all methods": {"on_each_pair's_order": {"agree": 3, "disagree": 0}}, "rev-vdW-DF2 against r²SCAN+rVV10": {"on_each_pair's_order": {"agree": 3, "disagree": 0}, "mean_difference": 0.04, "mean_absolute_difference_as_percent_of_the_mean_size": 8.9}, "RPBE against r²SCAN+rVV10": {"on_each_pair's_order": {"agree": 3, "disagree": 0}, "mean_difference": 0.04, "mean_absolute_difference_as_percent_of_the_mean_size": 8.9}}}, {"quantity": "the desorption energy of the lowest adsorbed product found, in eV", "methods_and_checks": ["Plane-wave PAW DFT on slabs in the DFT code, with no zero-point terms. A learned potential proposed the structures, r²SCAN+rVV10 converged them, and any other method is a single point on those. This sort of step hasn't been checked against measurements. In a related check of 14 measured bonds of H, O, Cl and I atoms to metals, r²SCAN+rVV10 overbound by a mean 12% (28% in the four with a halogen), where RPBE erred by 5%. RPBE has no dispersion term, so can put a state that dispersion binds, as it does a large adsorbed molecule, far too high. The methods' agreement is therefore also counted without it."], "agreement": {"margin": 0.03, "all methods but RPBE": {"on_each_pair's_order": {"agree": 2, "disagree": 0, "too_close_to_tell": 1}}, "all methods": {"on_each_pair's_order": {"agree": 2, "disagree": 0, "too_close_to_tell": 1}}, "rev-vdW-DF2 against r²SCAN+rVV10": {"on_each_pair's_order": {"agree": 2, "disagree": 0, "too_close_to_tell": 1}, "mean_difference": -0.91, "mean_absolute_difference_as_percent_of_the_mean_size": 20.2}, "RPBE against r²SCAN+rVV10": {"on_each_pair's_order": {"agree": 2, "disagree": 0, "too_close_to_tell": 1}, "mean_difference": -2.42, "mean_absolute_difference_as_percent_of_the_mean_size": 53.7}}}, {"quantity": "the reaction energy, to the product in the gas, in eV", "methods_and_checks": ["Plane-wave PAW DFT on slabs in the DFT code, with no zero-point terms. A learned potential proposed the structures, r²SCAN+rVV10 converged them, and any other method is a single point on those. This sort of step hasn't been checked against measurements. In a related check of 14 measured bonds of H, O, Cl and I atoms to metals, r²SCAN+rVV10 overbound by a mean 12% (28% in the four with a halogen), where RPBE erred by 5%. RPBE has no dispersion term, so can put a state that dispersion binds, as it does a large adsorbed molecule, far too high. The methods' agreement is therefore also counted without it."], "agreement": {"margin": 0.03, "all methods but RPBE": {"on_each_pair's_order": {"agree": 3, "disagree": 0}}, "all methods": {"on_each_pair's_order": {"agree": 3, "disagree": 0}}, "rev-vdW-DF2 against r²SCAN+rVV10": {"on_each_pair's_order": {"agree": 3, "disagree": 0}, "mean_difference": -0.87, "mean_absolute_difference_as_percent_of_the_mean_size": 18.3}, "RPBE against r²SCAN+rVV10": {"on_each_pair's_order": {"agree": 3, "disagree": 0}, "mean_difference": -2.38, "mean_absolute_difference_as_percent_of_the_mean_size": 50.1}}}]}